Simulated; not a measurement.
{"formula": "C5H8AgBrN2", "space_group": "C2/c", "property": "effective masses", "method": {"name": "r²SCAN+rVV10 without spin–orbit coupling or phonons, as the bare bands' conductivity masses, averaged over each edge's carriers at 300 K", "program": "The DFT code and BoltzTraP2 26.3.1", "known_error": "We have no test on bands as narrow as its holes', whose masses depend strongly on the functional, and whose real carriers often hop as small polarons, while in our tests the electrons' masses of 12 semiconductors were 8% off HSE06's."}, "notes": ["A carrier's mass is the harmonic mean over directions.", "The distance to the next band is the least at one k-point, among the states within 0.1 eV of the edge.", "Values are capped at 50 mₑ. A heavier mass is only rough, and the interpolation's noise can make it far too light.", "Coordinates of k are in the reciprocal axes of the conventional cell.", "The remaining notes are on the crystal's structure and ground state.", "r²SCAN+rVV10 puts Cu's and Ag's filled d levels too high, so such a compound's gap is typically 0.6 to 1.1 eV too narrow, and can close."], "caution": "Some of these results are doubtful; see the notes after them.", "structure": {"cell": {"a": 14.94, "b": 13.877, "c": 7.617, "beta": 109.16}, "sites": [["Ag", "8f", 0.0502, 0.0763, 0.1184], ["C", "8f", 0.0883, 0.4118, 0.5886], ["C", "8f", 0.1122, 0.233, 0.8749], ["C", "8f", 0.1433, 0.2938, 0.1491], ["C", "8f", 0.175, 0.3596, 0.7143], ["C", "8f", 0.1776, 0.357, 0.0488], ["N", "8f", 0.1026, 0.2165, 0.0388], ["N", "8f", 0.157, 0.3173, 0.8749], ["H", "8f", 0.028, 0.3628, 0.539], ["H", "8f", 0.0685, 0.4718, 0.6609], ["H", "8f", 0.0907, 0.1856, 0.7558], ["H", "8f", 0.1033, 0.4409, 0.468], ["H", "8f", 0.1464, 0.2979, 0.2923], ["H", "8f", 0.196, 0.301, 0.6405], ["H", "8f", 0.2167, 0.4234, 0.0853], ["H", "8f", 0.2356, 0.4078, 0.7667], ["Br", "8f", 0.1442, 0.0681, 0.4984]], "relaxed_in": "r²SCAN+rVV10", "starting_structure": "a measured one from the Crystallography Open Database"}, "values": {"electron_mass_mₑ": 2.0, "electron_masses_by_direction_mₑ": {"at 6° from the normal to the ab plane": 1.0, "along b": 4.0, "at 6° from a": 4.4}, "electron_density_of_states_mass_mₑ": 2.2, "effective_density_of_conduction_states_at_300_K_per_cm3": 8e+19, "conduction_bottom_at": "Γ", "distance_to_the_next_conduction_band_eV": 1.09, "hole_mass_mₑ": 10, "hole_masses_by_direction_mₑ": {"along c": 3.5, "normal to the bc plane": "over 50", "along b": "over 50"}, "hole_density_of_states_mass_mₑ": 9.7, "effective_density_of_valence_states_at_300_K_per_cm3": 7.5e+20, "valence_top_at": "Γ", "distance_to_the_next_valence_band_eV": 0.04}, "ground_state": {"method": "r²SCAN+rVV10", "program": "dft", "energy_above_hull_meV_per_atom": 186, "magnetic_order": "none"}, "notes_on_the_results": {"notes": ["Holes, whose edge lies at Γ: 3.54 mₑ along c, 120 normal to the bc plane and 180 along b, with a harmonic mean of 10.1. Their density-of-states mass, with all bands and valleys, is 9.66 mₑ. At the edge's own wavevector, the next band lies 0.14 eV lower. Among the states within 0.1 eV of the edge, that vertical distance falls to about 0.04 eV.", "HSE06 puts the valence top at zone-boundary point k = (1, 0, 0), so the holes' masses may differ from these."]}, "run_times": {"this_property": ["r²SCAN+rVV10 single point with band energies, 6 runs (68 atoms, 12 k-points): from 11 s (bands at 1 k-point) to 93 s (bands at 320 k-points) on 16 vCPUs, summing to 5.0 min.", "BoltzTraP2, band interpolation and Boltzmann transport (68 atoms, 9 bands, 328 irreducible k-points): 4 s on 4 vCPUs (AMD EPYC).", "Together these used 81 vCPU-minutes."]}}